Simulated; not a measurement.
{"formula": "CsPoF6", "space_group": "R-3m", "property": "refractive index and optical absorption", "method": {"name": "r²SCAN by independent particles, moved to HSE06's gap, without excitons, local fields, phonons or spin–orbit coupling", "program": "dft", "known_error": "We have no test on magnets, and in our tests on 54 other crystals with direct gaps over 1.2 eV, it missed the refractive index measured below the gap by 3% on average."}, "notes": ["The onsets share the error of HSE06's gap. We have no test on such magnets, and in our tests on 44 magnetic insulators of 3d metals HSE06 missed the measured gap by 0.7 eV on average.", "The remaining notes are on the crystal's structure and ground state.", "Nearly all the compounds of Po from which the hull is built are copies of like elements' compounds, so a missing competing phase is likelier than usual.", "r²SCAN can choose the wrong magnetic order, or give one to a crystal that really has none."], "caution": "Some of these results are doubtful; see the notes after them.", "structure": {"cell": {"a": 8.229, "c": 8.28}, "sites": [["Cs", "3a", 0, 0, 0], ["Po", "3b", 0, 0, 0.5], ["F", "18h", 0.1154, 0.8846, 0.6482]], "relaxed_in": "r²SCAN", "starting_structure": "a guess, made by putting other elements into another crystal's structure, with its cell estimated from like compounds, by learned potentials and a fit to DFT's volumes"}, "values": {"refractive_index_at_long_wavelengths": 1.6, "electronic_permittivity": 2.55, "refractive_index_at_589_nm": 1.53, "refractive_index_at_589_nm_by_polarisation": {"across c": 1.54, "along c": 1.51}, "birefringence_at_long_wavelengths": 0.026, "birefringence_at_589_nm": 0.023, "abbe_number": null, "onset_of_direct_absorption_at_1_per_μm_eV": 1.67, "onset_above_band_gap_eV": 0.06, "onset_of_direct_absorption_at_10_per_μm_eV": 1.73, "direct_absorption_at_589_nm_per_μm": 0, "efficiency_of_an_ideal_solar_cell_0.5_μm_thick_by_direct_absorption_percent": 6.6}, "ground_state": {"method": "r²SCAN", "program": "dft", "energy_above_hull_meV_per_atom": 0, "magnetic_order": "antiferromagnetic"}, "notes_on_the_results": {"notes": ["Every transition is moved up by 0.95 eV, which makes the least direct gap 1.62 eV, as in HSE06. That is also its band gap, to within 0.02 eV.", "The transition across r²SCAN's least direct gap is forbidden or nearly so: its Kane energy 2|p|²/m is under 0.01 eV. No transition at that point up to 3.0 eV higher has a mean Kane energy of 1 eV.", "The polarisations' onsets lie close together: their spread, from where one reaches 1 per μm to where all do, is 0.02 eV.", "Up to 9 eV, the mean ε₂, smoothed by 0.1 eV, has 5 peaks, of which the lowest in energy and the most prominent are 0.95 at 1.7 eV, 1.8 at 4.3 eV, 2.5 at 6.4 eV and 2.7 at 7.5 eV.", "The mean index rises by 0.1979 from 656 to 486 nm, for an Abbe number of 2.7, which doesn't count, since the crystal absorbs at or near those wavelengths.", "The mean indices, the absorption, its onsets and the efficiency are from n and k averaged over the three principal polarisations, whose permittivities are the eigenvalues of the complex tensor. The electronic permittivity is the mean of those eigenvalues in the static limit, and so needn't be the mean index squared.", "Sunlight (AM1.5G) offers 25.3 mA/cm² above the band gap of 1.61 eV, of which a film 500 nm thick on a mirror, with no reflection at its front, absorbs 5.7. With only the radiative loss of a perfect absorber with that gap, a film's efficiency would be 6.6%. That is as uncertain as the absorption near the edge.", "The shift exceeds the gap that it corrects, so the strength of the absorption near the edge is uncertain. Where that absorption is strong, the index is uncertain too, even at long wavelengths. In a magnet one shift for all transitions is crude, and those within an ion's own shell, which colour many such crystals, are missing. If p, d or f levels of Po form a band edge, spin–orbit coupling mixes them, which can brighten a weak or forbidden transition, though not one that parity forbids.", "The remaining notes are on the crystal's structure and ground state.", "Each spin is spread over several atoms or lies between them. The spin density's absolute value adds up to 1.12 μB per formula unit, and the moments within atomic spheres, without their signs, to 0.92. The state that counts as parallel spins has a net moment of 1.00 μB per formula unit.", "The ground state's band edges weren't searched for again with spin–orbit coupling, so its gap with that may be too wide.", "Where a spin is spread over several atoms, as here, the gap in r²SCAN was typically about half of HSE06's in our tests."]}, "run_times": {"this_property": ["HSE06 single point with band energies (32 atoms, 16 k-points, bands at 2 k-points, spin-polarised): 14 min on 32 vCPUs (Intel Xeon).", "r²SCAN single point with independent-particle optics (32 atoms, 108 k-points, 124 empty bands, k·p interpolation between the k-points, spin-polarised): 69 min on 16 vCPUs (Intel Xeon).", "r²SCAN single point with independent-particle optics (32 atoms, 108 k-points, 1 k-point for the optics, 45 empty bands, spin-polarised): 4.2 min on 4 vCPUs (Intel Xeon).", "Together these used 26 vCPU-hours."]}}